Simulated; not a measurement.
{"formula": "RbTlSiSeS2", "space_group": "C2/m", "property": "orbital make-up of the electronic states", "method": {"name": "r²SCAN+rVV10, with Löwdin's projections of the states", "program": "our DFT code", "known_error": "In our tests on 61 crystals, our DFT code and VASP agreed within 0.05 eV on a centre and 1 point on a share nine times in ten, but another choice of orbitals often changes a share by 10 to 60% of itself, and typically moves a centre by 0.1 eV, or by 0.3 for an early metal's d and 0.7 for a metal's p."}, "notes": ["Our DFT code projects the states on free atoms' orbitals, made orthogonal by Löwdin's method, and our own script averages over energy, so counts and shares are approximate.", "A shell's centre is the mean energy of the middle 80% of its filled states, over all its element's atoms, and its marks are the means around their 10% and 90% points. Its count includes its share of the bonds, so a formally empty shell has one too.", "Energies are from the valence-band top, and states are counted down to −17 eV. A shell may have gaps between its marks, so its centre is a mean and needn't be a level. Weight in a distant band can pull a mark far out, and the centre too.", "The shares of the highest filled and the lowest empty state are means over any states that are degenerate with them. Those within 0.3 eV can differ, since a flatter band nearby can outweigh that state.", "The rest of the states lies in shells that aren't named, such as most elements' outer s, or in no orbital, as between the atoms. Most metals' empty p shells aren't projected on, so their neighbours' counts and shares take in part of that weight.", "These states are calculated without spin–orbit coupling, which would split Rb 4p, Se 4p and Tl 6p.", "The remaining notes are on the crystal's structure and ground state.", "The gap in r²SCAN+rVV10 is typically 20 to 30% too narrow, by our tests."], "structure": {"cell": {"a": 13.039, "b": 6.767, "c": 9.55, "beta": 125.17}, "sites": [["Rb", "4i", 0.2158, 0, 0.8345], ["Tl", "4i", 0.4018, 0, 0.6076], ["Si", "4i", 0.1127, 0, 0.1782], ["Se", "4i", 0.1068, 0, 0.4069], ["S", "4g", 0, 0.2387, 0], ["S", "4i", 0.2933, 0, 0.2364]], "relaxed_in": "r²SCAN+rVV10", "starting_structure": "a calculated one from the Open Quantum Materials Database"}, "values": {"filled_shells": {"Rb 4p": {"electrons_per_atom": 6.0, "centre_eV": -10.5, "lower_mark_eV": -10.6, "upper_mark_eV": -10.4}, "Tl 6s": {"electrons_per_atom": 1.9, "centre_eV": -3.98, "lower_mark_eV": -5.5, "upper_mark_eV": -0.5}, "Tl 6p": {"electrons_per_atom": 1.0, "centre_eV": null, "lower_mark_eV": null, "upper_mark_eV": -0.7}, "Si 3p": {"electrons_per_atom": 2.2, "centre_eV": null, "lower_mark_eV": null, "upper_mark_eV": -2.8}, "Se 4p": {"electrons_per_atom": 4.7, "centre_eV": -1.69, "lower_mark_eV": -4.8, "upper_mark_eV": -0.4}, "S 3p": {"electrons_per_atom": 4.7, "centre_eV": -2.53, "lower_mark_eV": -5.9, "upper_mark_eV": -0.9}}, "shares_within_0.3_eV_of_the_valence_band_top_percent": {"Se 4p": 61, "Tl 6s": 20, "S 3p": 11, "Tl 6p": 4, "Si 3p": 1, "the rest": 3}, "shares_within_0.3_eV_of_the_conduction_band_bottom_percent": {"Tl 6p": 35, "S 3p": 17, "Si 3p": 8, "Se 4p": 6, "Tl 6s": 1, "the rest": 33}, "shares_of_the_highest_filled_state_percent": {"Se 4p": 52, "Tl 6s": 25, "S 3p": 15, "Tl 6p": 4, "Si 3p": 1, "the rest": 3}, "shares_of_the_lowest_empty_state_percent": {"Tl 6p": 34, "S 3p": 17, "Si 3p": 8, "Se 4p": 8, "the rest": 34}}, "ground_state": {"method": "r²SCAN+rVV10", "program": "our DFT code", "energy_above_hull_meV_per_atom": 2, "magnetic_order": "none"}, "notes_on_the_results": {"notes": ["Part of Tl 6p lies far down, among the s bands, which pull its lower mark down to −12.7 eV, and can pull its centre too, which comes out at −3.49 eV, so neither is given as a value.", "Part of Si 3p lies far down, among the s bands, which pull its lower mark down to −13.0 eV, and can pull its centre too, which comes out at −6.64 eV, so neither is given as a value.", "The highest energy at which Rb 4p holds most of the states is −10.51 eV, with no empty range between that and the next filled states."]}, "run_times": {"this_property": ["Our DFT code, r²SCAN+rVV10 single point with density of states (12 atoms, 5×5×5 k-mesh, 10×10×10 k-mesh for the density of states): 32 s on 16 vCPUs (AMD EPYC)."]}}